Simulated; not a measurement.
{"step": "Ru(CO)2* → Ru(CO)* + CO*", "face": "Ru(0001)", "about": "Part of a network of reactions for the thermal atomic layer deposition of Ru on itself. The slab was cut from the crystal at rev-vdW-DF2's lattice (a = 2.711, c = 4.276 Å), and is 6.4 Å thick, with its lowest 50% of atoms held. In rev-vdW-DF2's tests of this slab with Cl, CO and an adatom, a finer k-mesh than the energies' moved an energy of adsorption by up to 0.01 eV (0.5%), a wider cell (where the site was the same) by 0.01 eV (0.6%), and more held layers by 0.07 eV (3.3%), where the percentages are of those energies' mean size.", "method": "Plane-wave PAW DFT in our DFT code. rev-vdW-DF2 made the structures and vibrations, from starts that learned potentials proposed, and r²SCAN+rVV10, optB88-vdW and RPBE are single points on those structures. optB88-vdW is close kin to rev-vdW-DF2, so their agreement shows little, and RPBE has no dispersion, so it binds large fragments too weakly. A star marks what is adsorbed. Each fragment is alone in its cell on a clean face, where a film that grows is crowded and rough. Energies are electronic, with no zero-point energy unless they say so. The slab is Ru64, with its lowest 32 atoms held, in a cell of 1.02 nm² by 25 Å, with a dipole correction. Its k-mesh is 2×2 shifted for structures and 3×3 shifted for energies, which are extrapolated from a Gaussian smearing of 0.2 eV. Each energy had a search for lower electronic states. rev-vdW-DF2's also tested for a magnet, and the other methods have spin only where it found one. Wavenumbers are with the slab held still, so by the reduced mass the stretch of a bond to one of its atoms is too low, by up to about half where that atom is much the lighter. Reactants and products are each at their lowest found, and apart, from runs that aren't among those timed here. Atoms count as bonded within 1.22 times the sum of their covalent radii plus 0.1 Å, and hollows of different stacking aren't told apart.", "search": "The learned potential PET-MAD began 18 scans and 40 guesses with the bonds half made, and refined the lowest, which it also tried at 24 other places. Another learned potential climbed from 32 copies of the lowest tops. DFT tried 4 of the lowest paths, and a lower one may exist. Moves between sites and conformers are taken to be faster than the step. One calculator jumped between all these structures, which is the likely cause of any warning on its trajectory's energy.", "known_errors": ["Against 15 barriers of small molecules on Ru, Rh, Ir and NiAl, derived from measurements (three are those of functionals that match molecular beams, one of them RPBE), the mean absolute error was 0.41 eV (46% of the mean size) in rev-vdW-DF2, 0.50 (55%) in r²SCAN+rVV10, 0.35 (39%) in optB88-vdW and 0.16 (18%) in RPBE. On average rev-vdW-DF2 put the 7 from the gas 0.56 eV (77%) too low, the 5 splittings on the surface 0.29 eV (31%) too low and the 3 recombinations 0.28 eV (22%) too high. In rev-vdW-DF2, 29 differences between them of over 0.2 eV (0.87 on average) were 58% off, and 86% had the right sign. So rev-vdW-DF2 missed our pass mark (0.2 eV and 25%, with differences under 50% off and 85% right in sign). RPBE met it. Trends between faces are barely tested. No measured case had a halogen, a precursor or a large ligand, or was on Mo or a silicide.", "In all 26 whole reactions that were checked against tabulated enthalpies (of metal halides, carbonyls and RuO₄), all four methods put the way from the gaseous precursor to the film too far uphill, by a mean 1.6 to 1.9 eV a molecule (47% to 57% of the mean size). Their spread doesn't show this error, and how it's shared among the steps is unknown.", "A random 162 steps were searched again on PET-MAD alone, about three times as hard and from another seed. In rev-vdW-DF2 its top was over 0.1 eV lower (about 14% of a typical barrier) in 24, and that much higher in 11. Only 10 of the lower ones were converged saddles that lead to the products, and those were at most 0.5 eV lower.", "As a test of the program alone, VASP made r²SCAN+rVV10 single points on the same structures for 1099 steps of smaller fragments without spin. Its barriers differed from our DFT code's by a mean 0.004 eV (0.6% of their mean size), and by at most 0.03."], "outcome": "The top is a saddle that was converged on DFT's forces, with a negative curvature along its mode. DFT relaxations from its two sides gave the structures before and after it. Those could stop at 0.05 eV/Å, so either may be a shelf and no true minimum.", "top_above_the_reactants_eV": {"rev-vdW-DF2": 0.41, "r²SCAN+rVV10": 0.51, "optB88-vdW": 0.33, "RPBE": 0.13, "range": "0.38 eV, 110% of their mean size (0.18 eV without RPBE)"}, "reaction_energy_eV": {"rev-vdW-DF2": 0.18, "r²SCAN+rVV10": 0.25, "optB88-vdW": 0.07, "RPBE": -0.23, "range": "0.48 eV, 263% of their mean size (0.18 eV without RPBE)", "signs": "differ, but only by RPBE's"}, "rates": {"about": "By transition-state theory, at kT/h over the highest in free energy of the top and the two sides, with no tunnelling, diffusion or count of equivalent paths. Where two fragments meet, a constant is per site, and is to be multiplied by both coverages. The adsorbate's atoms vibrate harmonically on a rigid slab, with imaginary modes and those under 50 cm⁻¹ raised to that, which understates the entropy of what is loosely bound.", "°C": [200, 300, 400], "forward": {"rev-vdW-DF2_zero_point_change_to_the_top_eV": -0.01, "rev-vdW-DF2_prefactor_over_the_top_at_300_°C_per_s": "2.8e+13", "log10_rate_constant_per_s": {"rev-vdW-DF2": [9.1, 9.9, 10.5], "r²SCAN+rVV10": [8.0, 9.0, 9.7], "optB88-vdW": [9.9, 10.6, 11.1], "RPBE": [12.1, 12.4, 12.6], "range": [4.1, 3.4, 2.9], "range_without_RPBE": [1.9, 1.6, 1.4]}}, "backward": {"rev-vdW-DF2_zero_point_change_to_the_top_eV": -0.04, "rev-vdW-DF2_prefactor_over_the_top_at_300_°C_per_s": "1.2e+12", "log10_rate_constant_per_s": {"rev-vdW-DF2": [10.0, 10.4, 10.7], "r²SCAN+rVV10": [9.7, 10.1, 10.4], "optB88-vdW": [9.7, 10.1, 10.4], "RPBE": [8.6, 9.3, 9.7], "range": [1.4, 1.1, 1.0], "range_without_RPBE": [0.3, 0.3, 0.3]}}}, "in_rev-vdW-DF2": {"apart": {"Ru(CO)2*": "Ru to 3 Ru; C to 2 Ru; O to 1 Ru; C to 3 Ru", "Ru(CO)*": "Ru to 3 Ru; C to 1 Ru", "CO*": "C to 1 Ru"}, "along_the_path": {"before": {"eV_against_the_top_on_the_structures_mesh": -0.38, "parting_Ru1–O5_Å": 2.13, "bonded": "Ru to 3 Ru; C to 1 Ru; C to 3 Ru"}, "top": {"eV_against_the_top_on_the_structures_mesh": 0.0, "parting_Ru1–O5_Å": 3.27, "bonded": "Ru to 3 Ru; C to 1 Ru; C to 2 Ru"}, "after": {"eV_against_the_top_on_the_structures_mesh": -0.04, "parting_Ru1–O5_Å": 3.97, "bonded": "Ru to 3 Ru; C to 1 Ru; C to 3 Ru"}}, "at_the_top": {"bonds_to_the_slab_Å": {"Ru1–Ru(s)": [2.38, 2.4, 2.6], "C2–Ru(s)": [2.0], "C4–Ru(s)": [2.03, 2.08]}, "own_bonds_Å": {"Ru1–C2": 2.02, "C2–O3": 1.19, "C4–O5": 1.19}, "bader_charge_e": -0.6, "bader_charges_e": {"Ru1": 0.22, "C2": 0.69, "O3": -1.08, "C4": 0.65, "O5": -1.08}, "work_function_eV": {"clean": 5.3, "with_it": 5.49}, "d_band_centre_of_the_bonded_atoms_when_clean_eV": -1.46, "largest_move_of_a_slab_atom_Å": 0.14, "wavenumbers_cm-1": "42i 48 100 114 140 184 193 204 292 347 376 400 429 1720 1766", "structure_Å": "Ru1 0.00 0.00 1.86; C2 -0.10 2.01 2.10; O3 -0.17 2.63 3.11; C4 1.32 -2.86 1.61; O5 1.38 -2.81 2.80; Ru(s) -1.46 -0.57 0.05; Ru(s) 1.46 -0.53 0.05; Ru(s) 0.00 1.92 0.11; Ru(s) -0.02 -2.89 0.09; Ru(s) 2.73 -2.86 0.08"}}, "notes_on_the_results": {"doubts": ["Ru(CO)2* has a ligand that touches its Ru only by another atom than the usual C, which is 2.55 Å away."]}, "run_times": ["a search for a fragment's poses with the learned potential PET-MAD (69 atoms): 247 s on 16 vCPUs (AMD EPYC).", "a search for a step's saddles with the learned potential PET-MAD (69 atoms): 412 s on 16 vCPUs (AMD EPYC).", "rev-vdW-DF2 search for a saddle and its ends in our DFT code, with the learned potential PET-MAD choosing the steps, 2 runs (69 atoms): 715 to 821 s each on 16 vCPUs (AMD EPYC).", "rev-vdW-DF2 relaxation of a slab in our DFT code (64 atoms): 29 s on 16 vCPUs (AMD EPYC).", "rev-vdW-DF2 single point on a slab in our DFT code, with a search for lower electronic states, 3 runs (64 to 69 atoms): 18 to 337 s each on 16 vCPUs (AMD EPYC).", "r²SCAN+rVV10 single point on a slab in our DFT code, with a search for lower electronic states, 2 runs (64 to 69 atoms): 115 to 138 s each on 16 vCPUs (AMD EPYC).", "optB88-vdW single point on a slab in our DFT code, with a search for lower electronic states, 2 runs (64 to 69 atoms): 35 to 39 s each on 16 vCPUs (AMD EPYC).", "RPBE single point on a slab in our DFT code, with a search for lower electronic states, 2 runs (64 to 69 atoms): 31 to 39 s each on 16 vCPUs (AMD EPYC).", "searches for saddles and their ends with a learned potential, and not DFT (69 atoms): 26 s on one shared H100.", "rev-vdW-DF2 force constants of an adsorbate by finite differences in our DFT code (69 atoms): 524 s on 16 vCPUs (AMD EPYC)."]}